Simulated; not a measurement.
{"formula": "Fr2NaCdF6", "space_group": "Fm-3m", "property": "relaxed structure and formation energy", "method": {"name": "r²SCAN", "program": "dft", "known_error": "On oxides and halides in our tests, it missed measured formation enthalpies by 0.07 eV per atom and volumes by 1% on average."}, "notes": ["A learned potential took the relaxation's first steps, and DFT finished it. No distortion of lower symmetry was looked for, except any that an order of spins or orbitals brings, so the crystal may be unstable against one.", "The values with spin–orbit coupling rest on a further run, with no atom moved and the spins started along c. All the others leave it out.", "The hull is built from a list of measured and predicted phases of these elements, in the same method. Most of those were relaxed by a learned potential and then loosely by DFT, which in a few left the potential's cell as it was.", "The states at the Fermi level are averaged over about 0.1 eV.", "The formation energy is relative to bcc Fr (a calculated form, as the solid has never been made), bcc Na, hcp Cd and F₂ molecules.", "Our list of phases has no other structure of this formula, so none was compared.", "Nearly all the compounds of Fr from which the hull is built are copies of like elements' compounds, so a missing competing phase is likelier than usual.", "Francium has no stable isotope, so this crystal is radioactive.", "Without a U, r²SCAN can turn an insulating oxide or halide with moments into a metal.", "r²SCAN can give a metal moments that are too large, or that the real one lacks, and can choose the wrong order."], "caution": "Some of these results are doubtful; see the notes after them.", "values": {"formation_energy_eV_per_atom": -2.523, "energy_above_hull_meV_per_atom": 9, "band_gap_eV": 0.0, "states_at_fermi_level_per_eV_per_atom": 0.67, "unenhanced_sommerfeld_coefficient_mJ_per_K2_per_mol_of_atoms": 1.57, "density_g_per_cm3": 6.25, "volume_Å3_per_atom": 18.47, "magnetic_order": "ferromagnetic", "kind_of_order_is_decided_in_this_method": true, "net_moment_μB_per_formula_unit": 1.0, "formation_energy_with_spin_orbit_eV_per_atom": -2.523, "band_gap_with_spin_orbit_eV": 0.0, "states_at_fermi_level_with_spin_orbit_per_eV_per_atom": 0.72, "dimensions_of_bonding": 3, "is_polar": false, "nearest_neighbours_Å": {"Cd–F": 2.16, "Na–F": 2.36, "Fr–F": 3.2}, "neighbours": {"Fr": "12 F at 3.20 Å [FrF₁₂ cuboctahedron]", "Na": "6 F at 2.36 Å [NaF₆ octahedron]", "Cd": "6 F at 2.16 Å [CdF₆ octahedron]", "F": "1 Cd at 2.16 Å, 1 Na at 2.36 Å and 4 Fr at 3.20 Å"}, "shortest_distances_of_other_pairs_Å": {"Fr–Na": 3.91, "Fr–Cd": 3.91}, "lowest_mixture_of_other_formulas": [{"formula": "Fr4NaCd3F12", "space_group": "Im-3m", "share_of_atoms": 0.667, "formation_energy_eV_per_atom": -2.61, "structure_is_by_analogy": true}, {"formula": "FrF2", "space_group": "I4/mmm", "share_of_atoms": 0.2, "formation_energy_eV_per_atom": -1.992, "structure_is_by_analogy": true}, {"formula": "NaF", "space_group": "Fm-3m", "share_of_atoms": 0.133, "formation_energy_eV_per_atom": -2.951, "structure_is_from": "the Materials Project"}], "energy_above_that_mixture_meV_per_atom": 9}, "structure": {"cell": {"a": 9.04}, "sites": [["Fr", "8c", 0.25, 0.25, 0.25], ["Na", "4a", 0, 0, 0], ["Cd", "4b", 0.5, 0.5, 0.5], ["F", "24e", 0.2613, 0, 0]], "relaxed_in": "r²SCAN", "before_relaxation": {"source": "a guess, made by putting other elements into another crystal's structure, with its cell estimated from like compounds, by learned potentials and a fit to DFT's volumes", "space_group": "Fm-3m", "cell": {"a": 9.037}, "sites": [["Fr", "8c", 0.25, 0.25, 0.25], ["Na", "4a", 0, 0, 0], ["Cd", "4b", 0.5, 0.5, 0.5], ["F", "24e", 0.2605, 0, 0]]}}, "notes_on_the_results": {"notes": ["Through its 6 F, Na shares corners with 6 Cd. Through its 6 F, Cd shares corners with 6 Na. That count leaves out Fr.", "The relaxed crystal is itself among the listed phases, one built by analogy with a form of Cs₂NaCdF₆.", "The Cd ions lie on a symmetry axis and, by a rough count from the net moment, may have their d level partly filled. Uniform strains that split it led to no clearly lower state, but no run started from a Jahn–Teller distortion that alternates from ion to ion. So r²SCAN could have missed a gap that needs such a distortion, or an order of the orbitals or charges."]}, "run_times": {"relaxation_and_ground_state": ["The learned potential PET-MAD, first guess at the structure, which DFT may not use (10 atoms): 12 s on 4 vCPUs (AMD EPYC).", "r²SCAN single point, 10 runs (10 atoms): from 8 s (6×6×6 k-mesh, light settings) to 40 s (8×8×8 k-mesh, spin-polarised) on 4 vCPUs (Intel Xeon), summing to 3.8 min.", "r²SCAN single point, 5 runs (spin-polarised): from 9 s (20 atoms, 108 k-points, light settings) to 74 s (40 atoms, 128 k-points) on 16 vCPUs, summing to 2.3 min.", "r²SCAN relaxation (10 atoms, 6×6×6 k-mesh, spin-polarised, 4 steps): 21 s on 16 vCPUs (AMD EPYC).", "r²SCAN single point with band energies (10 atoms, 8×8×8 k-mesh, bands at 68 k-points, spin-polarised): 16 s on 16 vCPUs (AMD EPYC).", "r²SCAN single point with band energies (10 atoms, 8×8×8 k-mesh, bands at 2 k-points, spin-polarised): 36 s on 4 vCPUs (Intel Xeon).", "r²SCAN single point with density of states (10 atoms, 5×5×5 k-mesh, 10×10×10 k-mesh for the density of states, spin-polarised): 56 s on 4 vCPUs (Intel Xeon).", "r²SCAN+SOC single point with density of states (10 atoms, 5×5×5 k-mesh, 10×10×10 k-mesh for the density of states): 1.8 min on 16 vCPUs (Intel Xeon).", "Together these used 99 vCPU-minutes."]}}